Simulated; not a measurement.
{"property": "how strain changes a hop's barrier", "host": "zinc-blende CdTe", "formula": "CdTe", "defect": "an interstitial Ca", "symbol": "Ca_i", "method": "Plane-wave PAW DFT, in a supercell of 256 sites with one k-point away from Γ, Gaussian smearing of 0.01 eV and no symmetry, at 0 K and without vibrations, dispersion or spin–orbit coupling. The starts are the lowest form and the highest saddle of the lowest path for long-range travel that a search with elastic bands had found in r²SCAN, without strain and with an older build. r²SCAN relaxed the atoms to 0.005 eV/Å without strain, and to 0.01 at each strain of the series. The saddle, to twice those forces, came from a minimum-mode search that tested its curvature and order once but not its ends, and was mostly followed by relaxations across that mode and our own Newton steps along it. HSE06 and PBEsol each moved the atoms again, without strain. Each method has its own lattice and elastic constants, and its cutoff's middle is 450 eV in r²SCAN, 390 eV in HSE06 and 390 eV in PBEsol. Each relaxed cell was searched for lower electronic states. A strained one starts from the unstrained structure and magnetic order, so another form may come lower under strain. Dipoles come from the stress less the perfect supercell's, averaged over the defect's own symmetry. Charged formation energies have Kumagai and Oba's correction, with r²SCAN's static permittivity and its slope in the strain. Their dipoles take the band edge's own slope, in place of the program's estimated offset. A barrier is a plain difference of energies.", "known_error": "This kind missed its check against measurements. The main methods missed five measured migration volumes, all small, by 93% of their mean size on average. Only one was in a host with a gap, germanium, where r²SCAN has the right sign but over twice the size. No saddle's anisotropy was checked. A migration volume can depend on the supercell's size, mostly in oxides and Ge. In r²SCAN a larger supercell changed 13 of 77 migration volumes by over 10% and 0.5 Å³, with a median of 19% among those. Ten of them were among the 32 in oxides, and two among the five in Ge.", "definitions": "Strain and stress are positive in tension. The conventional cell's a lies along x and its b in the plane of x and y, and tensors are listed as xx, yy, zz, yz, xz and xy. The elastic dipole is minus the formation energy's slope in the strain, with the atoms' chemical potentials fixed. The relaxation volume is that energy's slope in the pressure, where 1 Å³ is 6.24 meV/GPa. It's the crystal's change of volume at a fixed number of sites. An atom's listed neighbours are only its nearest, and may leave out bonds that are over about a tenth longer. A charged defect's values depend on where its electrons go, and have the Fermi level tied to the valence band's top unless they name the conduction band. Where a strain splits either edge, dipoles and slopes take its mean. The barrier is the saddle's energy over the lowest form's, which needn't lie beside it, and leaves out the defect's formation. The migration dipole is the saddle's less the mean over the lowest form's orientations, and a positive migration volume means that pressure raises the barrier. Under biaxial strain the crystal is a film on the named plane with a free face, and under uniaxial stress a bar along the named direction with free sides, both by linear elasticity. Slopes are for the printed orientation under each equivalent plane or direction. The series takes at each sign the one that lowers the energy most, as if the defect could turn, and does so for the form and the saddle separately, so it gives the easiest copy of this hop, which needn't be enough for long-range travel. The barrier's slopes hold only while a strain splits the lowest form's orientations by less than kT.", "notes": ["This charge needn't be the stable one at a given Fermi level.", "At a biaxial strain of -1% in r²SCAN, the saddle may have changed its form, as an atom moved 0.55 Å.", "At a biaxial strain of +1% in r²SCAN, the saddle may have changed its form, as an atom moved 0.58 Å.", "At a uniaxial strain of -1% in r²SCAN, the saddle may have changed its form, as an atom moved 0.46 Å.", "At a uniaxial strain of +1% in r²SCAN, the saddle may have changed its form, as an atom moved 0.56 Å.", "The series has no value for the saddle at a biaxial strain of -2% and a biaxial strain of +2%, since the search left this saddle."], "host_crystal": {"space_group": "F-43m", "a_b_c_Å": {"r²SCAN": [6.557, 6.557, 6.557], "HSE06": [6.564, 6.564, 6.564], "PBEsol": [6.489, 6.489, 6.489]}, "volume_per_atom_Å3": {"r²SCAN": 35.25, "HSE06": 35.35, "PBEsol": 34.16}, "bulk_modulus_GPa": {"r²SCAN": 40, "HSE06": 40, "PBEsol": 41}, "elastic_constants_in_r²SCAN_GPa": {"C11": 52, "C12": 35, "C44": 20}, "band_gap_eV": {"r²SCAN": 1.17, "HSE06": 1.5, "PBEsol": 0.65}, "gap_under_pressure_meV_per_GPa": {"r²SCAN": 79.7, "HSE06": 86.0, "PBEsol": 70.5}}, "lowest_form": {"charge": 2, "net_spin_μB": 0, "structure_in_r²SCAN": {"point_group_within_0.04_Å": "-43m", "in_words": "One Ca lies between the sites, with 4 Cd at 3.19 to 3.20 Å and 6 Te at 3.22 Å. The host's other largest moves are Cd by 0.36 Å, Cd by 0.36 Å, Cd by 0.36 Å and Cd by 0.35 Å.", "nearest_atoms_Å": ["Ca 0.00 0.00 0.00", "Cd 1.84 -1.84 1.84", "Cd -1.84 1.84 1.84", "Cd -1.84 -1.84 -1.84", "Cd 1.85 1.84 -1.84", "Te -3.22 0.00 0.00", "Te 0.00 -3.22 0.00", "Te 3.22 0.00 0.00", "Te 0.00 3.22 0.00", "Te 0.00 0.00 3.22", "Te 0.00 0.00 -3.22"]}, "Bader_charges_and_volumes_in_r²SCAN": "Ca +1.43 e and 14.2 Å³; the perfect host's Cd +0.62 e and 24.9 Å³; the perfect host's Te -0.62 e and 45.6 Å³", "elastic_dipole_eV": {"r²SCAN": [7.2, 7.2, 7.2, 0.0, 0.0, 0.0], "HSE06": [7.2, 7.2, 7.2, 0.0, 0.0, 0.0], "PBEsol": [7.2, 7.2, 7.2, 0.0, 0.0, 0.0]}, "relaxation_volume_Å3": {"r²SCAN": 28.7, "HSE06": 29.2, "PBEsol": 28.0}, "relaxation_volume_with_the_Fermi_level_at_the_conduction_band_Å3": {"r²SCAN": 54.3, "HSE06": 56.7, "PBEsol": 50.6}}, "saddle": {"charge": 2, "net_spin_μB": 0, "structure_in_r²SCAN": {"point_group_within_0.04_Å": "3", "in_words": "One Ca lies between the sites, with 3 Te at 2.90 Å and 3 Cd at 3.21 Å. The host's other largest moves are Cd by 0.53 Å, Cd by 0.53 Å, Cd by 0.53 Å and Cd by 0.30 Å.", "nearest_atoms_Å": ["Ca 0.00 0.00 0.00", "Te 1.02 -2.54 -0.97", "Te -2.54 0.97 -1.02", "Te 0.97 1.02 2.54", "Cd 2.92 -0.71 1.10", "Cd -1.10 2.92 0.71", "Cd -0.71 -1.10 -2.92", "Cd 2.70 -4.20 -2.70"]}, "Bader_charges_and_volumes_in_r²SCAN": "Ca +1.42 e and 15.5 Å³", "elastic_dipole_eV": {"r²SCAN": [10.9, 10.9, 10.9, 2.1, 2.1, -2.1], "HSE06": [11.2, 11.2, 11.2, 2.1, 2.1, -2.1], "PBEsol": [10.4, 10.4, 10.4, 2.0, 2.0, -2.0]}, "relaxation_volume_Å3": {"r²SCAN": 43.3, "HSE06": 45.4, "PBEsol": 40.3}, "relaxation_volume_with_the_Fermi_level_at_the_conduction_band_Å3": {"r²SCAN": 68.8, "HSE06": 72.9, "PBEsol": 62.9}}, "hop": {"largest_moves_between_its_ends": "Ca by (1.6, 1.6, -1.6) Å", "barrier_eV": {"r²SCAN": 1.1, "HSE06": 1.09, "PBEsol": 1.09}, "migration_dipole_eV": {"r²SCAN": [3.7, 3.7, 3.7, 2.1, 2.1, -2.1], "HSE06": [4.0, 4.0, 4.0, 2.1, 2.1, -2.1], "PBEsol": [3.2, 3.2, 3.2, 2.0, 2.0, -2.0]}, "migration_volume_Å3": {"r²SCAN": 14.5, "HSE06": 16.2, "PBEsol": 12.4}, "slopes_of_the_barrier": {"meV_per_%_of_biaxial_strain": {"(0 0 1), (0 1 0), (1 0 0)": {"r²SCAN": -24, "HSE06": -28, "PBEsol": -21}}, "meV_per_%_of_strain_under_uniaxial_stress": {"[1 1 0], [1 0 -1], [0 1 -1]": {"r²SCAN": 9, "HSE06": 8, "PBEsol": 10}, "[1 -1 0], [0 1 1], [1 0 1]": {"r²SCAN": -33, "HSE06": -35, "PBEsol": -30}}}, "classical_rates_with_an_assumed_prefactor_of_1e13_per_s": {"at_400_°C": {"log10_of_hops_per_s": {"r²SCAN": 4.7, "HSE06": 4.8, "PBEsol": 4.9}, "factor_at_1_GPa_of_pressure": {"r²SCAN": 0.21, "HSE06": 0.18, "PBEsol": 0.26}, "range_of_the_methods_in_decades": 0.1}}}, "agreement_of_the_methods": "Each of the defect's volumes and slopes has 3 methods. Of the 8 that aren't close to zero, they agree on every sign, and their range is a median 14% of the largest size.", "series_in_r²SCAN": {"hydrostatic_pressure": {"volume_change_%": [-1.5, 0.0, 1.5], "pressure_GPa": [0.63, 0.0, -0.58], "lowest_form": {"mean_distance_from_Ca_to_its_4_nearest_Cd_Å": [3.185, 3.195, 3.206]}, "saddle": {"mean_distance_from_Ca_to_its_3_nearest_Te_Å": [2.892, 2.905, 2.919]}, "barrier_eV": [1.157, 1.104, 1.047]}, "biaxial_strain_on_(0 0 1)_unless_another_is_named": {"strain_%": [-2.0, -1.0, 0.0, 1.0, 2.0], "stress_GPa": [-0.84, -0.41, 0.0, 0.38, 0.74], "volume_change_per_unit_strain": 0.65, "lowest_form": {"mean_distance_from_Ca_to_its_4_nearest_Cd_Å": [3.185, 3.19, 3.195, 3.201, 3.206]}, "saddle": {"mean_distance_from_Ca_to_its_3_nearest_Te_Å": [null, 2.925, 2.905, 2.934, null]}, "barrier_eV": [null, 1.118, 1.104, 1.062, null]}, "uniaxial_stress_along_[1 1 0]_unless_another_is_named": {"strain_%": [-1.0, 0.0, 1.0], "stress_GPa": [-0.4, 0.0, 0.39], "volume_change_per_unit_strain": 0.33, "lowest_form": {"mean_distance_from_Ca_to_its_4_nearest_Cd_Å": [3.193, 3.195, 3.198]}, "saddle": {"direction": ["[1 1 0]", null, "[1 -1 0]"], "mean_distance_from_Ca_to_its_3_nearest_Te_Å": [2.923, 2.905, 2.934]}, "barrier_eV": [1.091, 1.104, 1.058]}}, "run_times": ["r²SCAN relaxation and search for lower states of the perfect supercell, in the DFT code (256 atoms): 874 s on 32 vCPUs (Intel Xeon).", "r²SCAN relaxation and search for lower states, in the DFT code (257 atoms): 756 s on 32 vCPUs (AMD EPYC 9755).", "r²SCAN relaxations and searches for lower states under strain of the perfect supercell, in the DFT code, 4 runs (256 atoms): 649 to 2,309 s each on 32 vCPUs (AMD EPYC, AMD EPYC 9755).", "r²SCAN relaxations and searches for lower states under strain, in the DFT code (257 atoms): 5,857 s on 32 vCPUs (AMD EPYC 9755).", "r²SCAN saddle search and search for lower states, in the DFT code (257 atoms): 4,666 s on 32 vCPUs (AMD EPYC 9755).", "r²SCAN saddle searches and searches for lower states under strain, in the DFT code (257 atoms): 21,141 s on 32 vCPUs (Intel Xeon 6975P-C).", "HSE06 relaxation and search for lower states of the perfect supercell, in the DFT code (256 atoms): 171 s on one H100.", "HSE06 relaxation and search for lower states, in the DFT code (257 atoms): 164 s on one H100.", "HSE06 saddle search and search for lower states, in the DFT code (257 atoms): 181 s on one H100.", "PBEsol relaxation and search for lower states of the perfect supercell, in the DFT code (256 atoms): 576 s on 32 vCPUs (AMD EPYC 9755).", "PBEsol relaxation and search for lower states, in the DFT code (257 atoms): 575 s on 32 vCPUs (AMD EPYC 9755).", "PBEsol saddle search and search for lower states, in the DFT code (257 atoms): 2,384 s on 32 vCPUs (Intel Xeon 6975P-C)."]}